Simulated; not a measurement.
{"step": "Me-amd* + O* → CH3NC(CH2)NCH3* + OH*", "abbreviations": {"Me-amd": "N,N'-dimethylacetamidinate, C4H9N2"}, "face": "Ru(10-11)", "about": "Part of a network of reactions for the thermal atomic layer deposition of Ru on itself. The slab was cut from the crystal at rev-vdW-DF2's lattice (a = 2.711, c = 4.276 Å), and is 6.5 Å thick, with its lowest 50% of atoms held. In rev-vdW-DF2 its surface energy is 10% above that of the lowest face that was tried, (0001). In rev-vdW-DF2's tests of this slab with Cl, CO and an adatom, a finer k-mesh than the energies' moved an energy of adsorption by up to 0.02 eV (1.0%), a wider cell (where the site was the same) by 0.008 eV (0.4%), and more held layers by 0.09 eV (4.8%), where the percentages are of those energies' mean size.", "method": "Plane-wave PAW DFT in our DFT code. rev-vdW-DF2 made the structures and vibrations, from starts that learned potentials proposed, and r²SCAN+rVV10, optB88-vdW and RPBE are single points on those structures. optB88-vdW is close kin to rev-vdW-DF2, so their agreement shows little, and RPBE has no dispersion, so it binds large fragments too weakly. A star marks what is adsorbed. Each fragment is alone in its cell on a clean face, where a film that grows is crowded and rough. Energies are electronic, with no zero-point energy unless they say so. The slab is Ru56, with its lowest 28 atoms held, in a cell of 0.93 nm² by 25 Å, with a dipole correction. Its k-mesh is 2×2 shifted for structures and 3×3 for energies, which are extrapolated from a Gaussian smearing of 0.2 eV. Each energy had a search for lower electronic states. rev-vdW-DF2's also tested for a magnet, and the other methods have spin only where it found one. Wavenumbers are with the slab held still, so by the reduced mass the stretch of a bond to one of its atoms is too low, by up to about half where that atom is much the lighter. Reactants and products are each at their lowest found, and apart, from runs that aren't among those timed here. Atoms count as bonded within 1.22 times the sum of their covalent radii plus 0.1 Å, and hollows of different stacking aren't told apart.", "search": "The learned potential PET-MAD began 18 scans and 40 guesses with the bonds half made, and refined the lowest, which it also tried at 24 other places. Another learned potential climbed from 32 copies of the lowest tops. DFT tried 4 of the lowest paths, and a lower one may exist. Moves between sites and conformers are taken to be faster than the step. One calculator jumped between all these structures, which is the likely cause of any warning on its trajectory's energy.", "known_errors": ["Against 15 barriers of small molecules on Ru, Rh, Ir and NiAl, derived from measurements (three are those of functionals that match molecular beams, one of them RPBE), the mean absolute error was 0.41 eV (46% of the mean size) in rev-vdW-DF2, 0.50 (55%) in r²SCAN+rVV10, 0.35 (39%) in optB88-vdW and 0.16 (18%) in RPBE. On average rev-vdW-DF2 put the 7 from the gas 0.56 eV (77%) too low, the 5 splittings on the surface 0.29 eV (31%) too low and the 3 recombinations 0.28 eV (22%) too high. In rev-vdW-DF2, 29 differences between them of over 0.2 eV (0.87 on average) were 58% off, and 86% had the right sign. So rev-vdW-DF2 missed our pass mark (0.2 eV and 25%, with differences under 50% off and 85% right in sign). RPBE met it. Trends between faces are barely tested. No measured case had a halogen, a precursor or a large ligand, or was on Mo or a silicide.", "A random 162 steps were searched again on PET-MAD alone, about three times as hard and from another seed. In rev-vdW-DF2 its top was over 0.1 eV lower (about 14% of a typical barrier) in 24, and that much higher in 11. Only 10 of the lower ones were converged saddles that lead to the products, and those were at most 0.5 eV lower.", "As a test of the program alone, VASP made r²SCAN+rVV10 single points on the same structures for 1099 steps of smaller fragments without spin. Its barriers differed from our DFT code's by a mean 0.004 eV (0.6% of their mean size), and by at most 0.03."], "outcome": "The top is a saddle that was converged on DFT's forces, with a negative curvature along its mode. DFT relaxations from its two sides gave the structures before and after it. Those could stop at 0.05 eV/Å, so either may be a shelf and no true minimum.", "top_above_the_reactants_eV": {"rev-vdW-DF2": 1.31, "r²SCAN+rVV10": 1.31, "optB88-vdW": 1.28, "RPBE": 1.45, "range": "0.17 eV, 13% of their mean size (0.03 eV without RPBE)"}, "reaction_energy_eV": {"rev-vdW-DF2": 0.41, "r²SCAN+rVV10": 0.37, "optB88-vdW": 0.49, "RPBE": 0.63, "range": "0.26 eV, 55% of their mean size (0.12 eV without RPBE)", "signs": "agree"}, "rates": {"about": "By transition-state theory, at kT/h over the highest in free energy of the top and the two sides, with no tunnelling, diffusion or count of equivalent paths. Where two fragments meet, a constant is per site, and is to be multiplied by both coverages. The adsorbate's atoms vibrate harmonically on a rigid slab, with imaginary modes and those under 50 cm⁻¹ raised to that, which understates the entropy of what is loosely bound.", "°C": [200, 300, 400], "forward": {"rev-vdW-DF2_zero_point_change_to_the_top_eV": -0.12, "rev-vdW-DF2_prefactor_over_the_top_at_300_°C_per_s": "2.2e+12", "log10_rate_constant_per_s": {"rev-vdW-DF2": [-0.3, 1.9, 3.5], "r²SCAN+rVV10": [-0.3, 1.9, 3.5], "optB88-vdW": [0.0, 2.2, 3.7], "RPBE": [-1.8, 0.6, 2.4], "range": [1.8, 1.6, 1.3], "range_without_RPBE": [0.3, 0.3, 0.2]}}, "backward": {"rev-vdW-DF2_zero_point_change_to_the_top_eV": -0.07, "rev-vdW-DF2_prefactor_over_the_top_at_300_°C_per_s": "2.7e+12", "log10_rate_constant_per_s": {"rev-vdW-DF2": [3.7, 5.2, 6.3], "r²SCAN+rVV10": [3.2, 4.8, 5.9], "optB88-vdW": [4.8, 6.1, 7.0], "RPBE": [4.4, 5.8, 6.8], "range": [1.6, 1.3, 1.1], "range_without_RPBE": [1.6, 1.3, 1.1]}}}, "in_rev-vdW-DF2": {"apart": {"Me-amd*": "N to 2 Ru (×2); C to 2 Ru", "O*": "O to 3 Ru", "CH3NC(CH2)NCH3*": "C to 1 Ru (×2); N to 2 Ru (×2)", "OH*": "O to 3 Ru"}, "along_the_path": {"before": {"eV_against_the_top_on_the_structures_mesh": -0.95, "parting_C7–H8_Å": 1.09, "forming_H8–O16_Å": 2.76, "bonded": "N to 2 Ru; N to 1 Ru; O to 3 Ru"}, "top": {"eV_against_the_top_on_the_structures_mesh": 0.0, "parting_C7–H8_Å": 1.52, "forming_H8–O16_Å": 1.14, "bonded": "N to 2 Ru (×2); O to 3 Ru"}, "after": {"eV_against_the_top_on_the_structures_mesh": -0.09, "parting_C7–H8_Å": 2.15, "forming_H8–O16_Å": 1.0, "bonded": "N to 2 Ru (×2); O to 3 Ru"}}, "at_the_top": {"bonds_to_the_slab_Å": {"N5–Ru(s)": [2.15, 2.17], "N11–Ru(s)": [2.07, 2.31], "O16–Ru(s)": [2.05, 2.14, 2.14]}, "own_bonds_Å": {"C1–N5": 1.49, "N5–C6": 1.4, "C6–C7": 1.41, "C6–N11": 1.39, "N11–C12": 1.48}, "bader_charge_e": -1.24, "bader_charges_e": {"C1": 0.3, "N5": -1.01, "C6": 0.75, "C7": -0.17, "N11": -1.03, "C12": 0.3, "O16": -1.01}, "work_function_eV": {"clean": 5.2, "with_it": 4.1}, "d_band_centre_of_the_bonded_atoms_when_clean_eV": -1.38, "largest_move_of_a_slab_atom_Å": 0.14, "wavenumbers_cm-1": "827i 113 123 135 196 226 237 247 264 282 324 345 372 392 463 503 574 592 638 675 853 915 920 991 1060 1069 1078 1112 1121 1188 1227 1260 1361 1378 1389 1394 1399 1420 1437 1500 2880 2891 2943 2954 2982 2984 3087 3165", "structure_Å": "C1 0.00 0.00 2.55; H2 -0.42 0.89 2.06; H3 -0.56 -0.20 3.47; H4 1.05 0.23 2.79; N5 -0.12 -1.15 1.61; C6 0.16 -2.38 2.23; C7 1.07 -2.49 3.29; H8 2.06 -3.15 2.33; H9 1.00 -3.32 3.98; H10 1.50 -1.58 3.71; N11 -0.37 -3.53 1.66; C12 -0.32 -4.71 2.54; H13 -0.88 -5.53 2.06; H14 -0.81 -4.49 3.51; H15 0.71 -5.07 2.71; O16 2.54 -3.60 1.40; Ru(s) 0.99 -0.95 -0.24; Ru(s) -1.64 -0.95 0.11; Ru(s) 1.05 -3.69 -0.15; Ru(s) -1.69 -3.66 0.06; Ru(s) 3.33 -2.30 0.02; Ru(s) 3.29 -5.07 0.04"}}, "run_times": ["a search for a fragment's poses with the learned potential PET-MAD (71 atoms): 918 s on 16 vCPUs (Intel Xeon).", "a search for a step's saddles with the learned potential PET-MAD (72 atoms): 1,004 s on 16 vCPUs (Intel Xeon).", "rev-vdW-DF2 search for a saddle and its ends in our DFT code, with the learned potential PET-MAD choosing the steps, 2 runs (72 atoms): 612 to 803 s each on 16 vCPUs (AMD EPYC).", "rev-vdW-DF2 relaxation of a slab in our DFT code (56 atoms): 27 s on 16 vCPUs (AMD EPYC).", "rev-vdW-DF2 single point on a slab in our DFT code, with a search for lower electronic states, 3 runs (56 to 72 atoms): 19 to 386 s each on 16 vCPUs (AMD EPYC).", "r²SCAN+rVV10 single point on a slab in our DFT code, with a search for lower electronic states, 2 runs (56 to 72 atoms): 107 to 233 s each on 16 vCPUs (AMD EPYC, Intel Xeon).", "optB88-vdW single point on a slab in our DFT code, with a search for lower electronic states, 2 runs (56 to 72 atoms): 68 to 152 s each on 16 vCPUs (Intel Xeon).", "RPBE single point on a slab in our DFT code, with a search for lower electronic states, 2 runs (56 to 72 atoms): 29 to 58 s each on 16 vCPUs (AMD EPYC, Intel Xeon).", "searches for saddles and their ends with a learned potential, and not DFT (72 atoms): 23 s on one shared H100.", "rev-vdW-DF2 force constants of an adsorbate by finite differences in our DFT code, 3 runs (72 atoms): 463 to 1,691 s each on 16 vCPUs (AMD EPYC, Intel Xeon)."]}